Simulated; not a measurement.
{"formula": "K3Na3N2O8", "space_group": "Pbcn", "property": "Bader charges", "method": {"name": "r²SCAN, with Bader's analysis of the density", "program": "our DFT code", "known_error": "In our tests on over 100 crystals, our DFT code's and VASP's mean charges of an element differed by 0.01 e in the median, and by about 0.3 e at most, in perchlorates, where our DFT code's match a calculation with all the electrons."}, "notes": ["A Bader charge is not an oxidation state: in a salt it's usually smaller, and in an alloy it also counts how the atoms share the space.", "Our own script averages the atoms' charges, and gives any maximum of the density on a bond between two like atoms of a non-metal or metalloid to those atoms.", "The remaining notes are on the crystal's structure and ground state.", "The gap in r²SCAN is typically 20 to 30% too narrow, by our tests."], "structure": {"cell": {"a": 7.253, "b": 16.022, "c": 6.976}, "sites": [["K", "4c", 0, 0.0103, 0.25], ["K", "8d", 0.2081, 0.3674, 0.0865], ["Na", "4c", 0, 0.2077, 0.25], ["Na", "4c", 0, 0.5302, 0.25], ["Na", "4c", 0, 0.7424, 0.25], ["N", "8d", 0.2399, 0.3696, 0.5177], ["O", "8d", 0.0785, 0.1348, 0.9599], ["O", "8d", 0.1444, 0.3016, 0.4488], ["O", "8d", 0.1625, 0.4434, 0.4514], ["O", "8d", 0.2307, 0.3688, 0.7166]], "relaxed_in": "r²SCAN", "starting_structure": "a calculated one from the Materials Project"}, "values": {"mean_charges_e": {"K": 0.85, "Na": 0.88, "N": 0.83, "O": -0.86}, "mean_basin_volumes_Å3": {"K": 18.3, "Na": 8.1, "N": 4.1, "O": 14.4}}, "ground_state": {"method": "r²SCAN", "program": "our DFT code", "energy_above_hull_meV_per_atom": 0, "magnetic_order": "none"}, "run_times": {"this_property": ["Our DFT code, r²SCAN single point with Bader charges (64 atoms, 60 k-points): 34 s on 16 vCPUs (AMD EPYC)."]}}